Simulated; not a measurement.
{"formula": "CaTiF6", "space_group": "Fm-3m", "property": "band gap under pressure", "method": {"name": "r²SCAN, from cells of slightly less and more volume with the shape and atoms relaxed, at 0 K", "program": "dft", "known_error": "In our tests of r²SCAN on nine mostly stiff crystals without moments, the gap's dE/d ln V was on average 1.0 eV from the measured one and its dE/dP 7 meV per GPa, though a soft crystal's error per GPa can be many times that."}, "notes": ["The remaining notes are on the crystal's structure and ground state.", "A measured crystal that otherwise matches it is reported with a distortion to a lower symmetry, which the calculated one lacks.", "The gap of a halide in r²SCAN is typically 25 to 35% too narrow, by our tests."], "values": {"gap_slope_with_pressure_meV_per_GPa": 37.7, "gap_slope_with_log_volume_eV": -2.4, "least_direct_gap_slope_with_log_volume_eV": -2.4, "hydrostatic_bulk_modulus_GPa": 63.9}, "measured": ["Measured: bulk modulus 29 GPa (powder, 295 K, high-pressure X-ray diffraction)."], "structure": {"cell": {"a": 8.241}, "sites": [["Ca", "4a", 0, 0, 0], ["Ti", "4b", 0.5, 0.5, 0.5], ["F", "24e", 0.2731, 0, 0]], "relaxed_in": "r²SCAN", "starting_structure": "a calculated one from the Alexandria database"}, "ground_state": {"method": "r²SCAN", "program": "dft", "energy_above_hull_meV_per_atom": 0, "band_gap_eV": 5.39, "magnetic_order": "none"}, "notes_on_the_results": {"notes": ["With 2% less and more volume (steps of 0.02 in ln V), and the shape and atoms relaxed, the pressure changes by +1.34 and −1.21 GPa, which is a bulk modulus of 63.9 GPa.", "The r²SCAN gap changes by +49 meV when squeezed and by −47 meV when stretched, so dE/d ln V is −2.40 eV and dE/dP is 37.7 meV per GPa.", "The gap stays direct, so the least direct gap has nearly the same slope."]}, "run_times": {"this_property": ["r²SCAN relaxation in a fixed cell, 3 runs (8 atoms, 7×7×7 k-mesh): from 13 s (1 step) to 15 s (3 steps) on 4 vCPUs (Intel Xeon), summing to 42 s.", "r²SCAN single point with band energies, 3 runs (8 atoms, 4×4×4 k-mesh, bands at 22 k-points): 8 to 9 s each on 4 vCPUs (Intel Xeon), summing to 25 s.", "Together these used 4.5 vCPU-minutes."]}}